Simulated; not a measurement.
{"material": "amorphous Ge₂₀Te₆₇S₁₃", "family": "selector and phase-change alloys", "design": {"base": "Te", "second": "S", "second_percent": 13, "third": "Ge", "third_percent": 20, "fourth": null, "fourth_percent": 0}, "nominal_atomic_percent": {"Ge": 20.0, "S": 13.0, "Te": 67.0}, "method": "One cell of this glass, which learned potentials quenched from the melt and DFT then relaxed. One cell's values scatter about the glass's. The melts were cooled under a load, which was chosen to bring six trial glasses near their measured densities. So fast a quench leaves more disorder than a real glass has, and the composition may really crystallise or unmix. VASP then calculated the cells in r²SCAN+rVV10 at one k-point, without spin. A cell counts as relaxed if no force is over 0.15 eV/Å. A learned potential proposes how the ions follow a strain or a field, and directions in which it slides are pinned. That can leave one cell's modulus a fifth too high. The moduli are Voigt's averages, an upper bound. Neighbours are counted within 0.4 Å of the sum of their covalent radii but not across four-membered rings, and their means are over the atoms. The mean bond length averages each kind of bond's median. The formation energy is from the elements' crystals and molecules, whose runs had their own cutoff and k-meshes, with no correction. The electrons' responses are plain r²SCAN's. The spectrum is of independent electrons on a finer mesh, with the empty bands raised by HSE06's shift. Tauc's line is fitted where α is 100,000 to 400,000 per cm. The index is at 1550 nm, from that spectrum alone. The index leaves out the defects' absorption, below the Tauc gap or under 0.25 eV in r²SCAN. A nearly gapless cell's index can be a fifth from the others'.", "check_against_measurements": {"summary": "Against measurements on chalcogenide films and glasses, this method's mean error, and its root-mean-square error in a change, were: density 3% low and 4% (32 cases, and 1 with no value); Young's modulus 14% low and 20% (32 cases); index 7% high and 11% (18 cases); dielectric constant κ 4% high and 24% (8 cases, and 2 with no value); Tauc gap 22% low and 29% (27 cases). Over amorphous materials of all sorts, they were 1% high and 2% for 50 bond lengths, and 1% high and 13% for 53 coordination numbers. Between like materials the Tauc gap did no better than predicting no change. There were too few cases to judge dielectric constant κ. No formation energy or thermal conductivity was compared.", "properties": {"density": {"bar": "met", "least_change_taken_as_resolved": "10%"}, "Young's modulus": {"bar": "missed, with an error in a change of 20%, against a bar of 13% and 44% for predicting no change", "least_change_taken_as_resolved": "22%"}, "refractive index": {"bar": "missed, with an error in a change of 11%, against a bar of 3.5% and 22% for predicting no change", "least_change_taken_as_resolved": "13%"}, "mean bond length": {"bar": "missed, with an error in a change of 2.7% among films, against a bar of 2% and 22% for predicting no change", "least_change_taken_as_resolved": "4%"}, "mean coordination number": {"bar": "missed, with an error in a change of 13% (15% among films), against a bar of 10% and 69% for predicting no change", "least_change_taken_as_resolved": "17%"}}, "failed": {"Tauc gap, between like materials": "an error in a change of 29%, against a bar of 9% and 24% for predicting no change"}}, "atoms_in_the_cell": {"Ge": 20, "S": 13, "Te": 67}, "density_g_per_cm3": 5.155, "youngs_modulus_gpa": 19.532, "mean_coordination": 2.56, "mean_bond_length_angstrom": 2.644, "formation_energy_ev_per_atom": 0.017, "bulk_modulus_gpa": 13.777, "shear_modulus_gpa": 7.728, "failures": [], "structure_from_the_learned_potential": {"cubic_cell_side_angstrom": 14.854, "positions_angstrom": {"Ge": [[4.748, 5.452, 12.038], [5.313, 10.546, 6.509], [12.815, 14.568, 9.032], [3.916, 7.948, 14.403], [7.147, 7.202, 2.696], [9.836, 11.523, 10.179], [9.9, 8.198, 8.421], [11.311, 1.339, 11.303], [3.822, 6.653, 9.03], [0.365, 7.873, 4.632], [0.276, 5.39, 6.164], [7.143, 10.375, 14.8], [1.629, 0.176, 1.584], [3.108, 9.891, 9.173], [0.053, 2.79, 7.524], [9.102, 14.546, 13.317], [6.879, 5.882, 0.493], [12.141, 5.926, 10.603], [11.311, 12.946, 7.96], [13.131, 3.611, 10.226]], "S": [[9.24, 13.224, 8.793], [12.382, 14.266, 11.27], [4.994, 4.964, 9.862], [0.042, 5.742, 3.987], [4.651, 8.501, 9.994], [9.152, 1.297, 11.733], [12.576, 2.868, 12.321], [3.206, 9.828, 6.896], [0.243, 2.608, 9.763], [1.836, 3.912, 6.732], [11.845, 11.154, 9.209], [0.617, 7.474, 6.849], [13.369, 4.417, 7.133]], "Te": [[3.989, 13.991, 1.035], [10.827, 0.755, 0.142], [11.607, 13.466, 1.65], [2.381, 13.041, 5.329], [3.423, 10.359, 13.086], [6.339, 1.028, 9.641], [6.04, 11.144, 12.547], [13.196, 2.062, 3.738], [11.786, 12.672, 5.43], [3.127, 0.068, 11.715], [10.791, 6.484, 4.451], [5.418, 9.182, 1.494], [6.848, 8.417, 6.303], [1.475, 7.884, 1.032], [9.015, 8.717, 14.056], [8.53, 4.946, 4.175], [4.127, 6.626, 6.46], [7.432, 1.623, 7.188], [13.313, 9.374, 1.061], [5.662, 4.212, 6.803], [12.388, 3.746, 1.484], [3.513, 0.744, 5.266], [13.107, 9.334, 4.443], [10.701, 10.319, 1.862], [13.971, 12.694, 0.195], [8.693, 4.205, 14.553], [9.638, 5.162, 10.718], [6.517, 14.533, 13.72], [0.266, 3.829, 0.671], [0.584, 12.151, 11.087], [4.347, 5.97, 3.329], [1.616, 2.548, 2.729], [0.373, 13.618, 8.667], [5.365, 3.462, 4.118], [13.081, 9.105, 13.126], [2.375, 8.97, 3.41], [6.575, 7.143, 12.988], [12.445, 7.949, 9.042], [8.521, 9.291, 10.323], [12.753, 6.33, 13.125], [1.372, 6.262, 9.909], [10.688, 1.858, 4.967], [9.355, 3.053, 2.292], [9.423, 14.166, 4.454], [14.455, 0.653, 6.21], [5.075, 11.886, 4.215], [6.314, 1.136, 1.211], [7.962, 11.307, 3.682], [14.238, 11.118, 6.302], [0.748, 9.51, 10.202], [9.94, 7.571, 1.87], [0.637, 12.986, 2.99], [7.507, 12.646, 1.229], [9.029, 5.741, 8.107], [2.316, 11.603, 0.554], [5.366, 3.145, 13.081], [9.376, 9.734, 6.366], [2.23, 6.161, 12.565], [14.782, 0.452, 14.47], [9.73, 12.059, 12.753], [4.53, 4.677, 0.728], [3.577, 1.029, 9.156], [2.677, 2.378, 13.066], [3.621, 12.385, 9.537], [6.212, 14.652, 5.27], [11.421, 2.096, 8.774], [6.122, 12.127, 8.4]]}}, "structure_relaxed_by_dft": {"cubic_cell_side_angstrom": 14.972, "positions_angstrom": {"Ge": [[4.715, 5.494, 12.029], [5.321, 10.439, 6.546], [12.957, 14.837, 9.067], [3.858, 7.719, 14.599], [7.285, 7.078, 2.412], [10.019, 11.701, 10.259], [9.917, 8.307, 8.521], [11.379, 1.387, 11.44], [3.878, 6.778, 9.0], [0.448, 7.838, 4.657], [0.296, 5.379, 6.238], [7.114, 10.464, 14.97], [1.586, 0.095, 1.587], [3.142, 10.051, 9.23], [14.965, 2.847, 7.701], [9.172, 14.62, 13.435], [7.023, 5.824, 0.236], [12.159, 6.057, 10.711], [11.49, 13.141, 8.048], [13.167, 3.75, 10.389]], "S": [[9.389, 13.363, 8.843], [12.5, 14.468, 11.339], [5.048, 5.098, 9.855], [0.176, 5.683, 4.038], [4.704, 8.614, 9.989], [9.213, 1.271, 11.865], [12.588, 2.974, 12.47], [3.184, 9.857, 6.956], [0.165, 2.745, 9.959], [1.819, 3.869, 6.849], [12.05, 11.372, 9.337], [0.645, 7.482, 6.899], [13.471, 4.496, 7.227]], "Te": [[3.871, 13.945, 0.879], [10.766, 0.793, 0.196], [11.937, 13.715, 1.646], [2.018, 13.054, 5.305], [3.362, 10.189, 13.277], [6.326, 1.206, 9.716], [5.916, 11.072, 12.709], [13.334, 2.181, 3.849], [11.924, 12.795, 5.492], [3.207, 0.09, 11.793], [10.876, 6.815, 4.576], [5.492, 9.104, 1.584], [6.857, 8.319, 6.246], [1.418, 7.8, 1.104], [9.0, 8.757, 14.269], [8.724, 5.175, 4.244], [4.136, 6.611, 6.386], [7.288, 1.526, 7.142], [13.374, 9.488, 1.04], [5.699, 4.188, 6.875], [12.542, 3.773, 1.571], [3.405, 0.616, 5.208], [13.29, 9.295, 4.447], [10.89, 10.704, 1.805], [14.028, 12.922, 14.893], [8.967, 4.244, 14.593], [9.634, 5.381, 10.901], [6.593, 14.462, 13.844], [0.364, 3.675, 0.786], [0.899, 12.386, 11.171], [4.787, 5.94, 3.326], [1.864, 2.374, 2.844], [0.407, 13.873, 8.823], [5.621, 3.456, 4.203], [13.134, 9.315, 13.22], [2.382, 9.022, 3.39], [6.53, 7.174, 12.974], [12.5, 7.908, 8.952], [8.796, 9.415, 10.586], [12.916, 6.523, 13.183], [1.4, 6.469, 9.866], [10.829, 1.981, 5.003], [9.517, 3.244, 2.272], [9.728, 14.385, 4.536], [14.366, 0.691, 6.436], [5.062, 11.787, 4.243], [6.194, 1.16, 1.019], [7.877, 11.33, 3.763], [14.493, 11.028, 6.249], [0.767, 9.735, 10.251], [10.027, 7.909, 1.89], [0.469, 13.016, 2.905], [7.567, 12.74, 1.317], [8.944, 5.886, 8.305], [2.317, 11.487, 0.652], [5.316, 3.19, 13.126], [9.275, 9.876, 6.524], [2.198, 6.134, 12.525], [14.835, 0.715, 14.672], [9.808, 12.14, 12.828], [4.721, 4.573, 0.671], [3.544, 1.261, 9.337], [2.664, 2.256, 13.387], [3.866, 12.506, 9.51], [5.962, 14.474, 5.497], [11.414, 2.241, 8.971], [6.359, 11.878, 8.419]]}}, "run_times": ["melt and quench on a learned NEP in LAMMPS, and an anneal on PET-MAD-S 1.6, 6 runs (100 atoms): 1,274 to 1,380 s each on 4 vCPUs (AMD EPYC).", "r²SCAN+rVV10 relaxation in VASP, 6 runs (100 atoms): 1,036 to 2,073 s each on 16 vCPUs (AMD EPYC, Intel Xeon).", "r²SCAN response to a field in VASP, 2 runs (100 atoms): 2,952 to 6,886 s each on 16 vCPUs (AMD EPYC).", "r²SCAN+rVV10 elastic constants in VASP, 6 runs (100 atoms): 1,084 to 1,843 s each on 16 vCPUs (AMD EPYC, Intel Xeon).", "HSE06 levels in VASP, 4 runs (100 atoms): 237 to 325 s each on 16 vCPUs (AMD EPYC, Intel Xeon).", "r²SCAN optical spectrum in VASP, 4 runs (100 atoms): 706 to 989 s each on 16 vCPUs (AMD EPYC).", "r²SCAN response to a field in VASP, with no result, 2 runs: 119 to 6,961 s each on 16 vCPUs (AMD EPYC, Intel Xeon).", "r²SCAN+rVV10 force constants in VASP (100 atoms): 766 s on 16 vCPUs (Intel Xeon)."]}